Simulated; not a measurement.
{"formula": "CoSnF6", "space_group": "R-3", "property": "refractive index and optical absorption", "method": {"name": "r²SCAN+U by independent particles, moved to HSE06's gap, without excitons, local fields, phonons or spin–orbit coupling", "program": "dft", "known_error": "We have no test on magnets, and in our tests on 54 other crystals with direct gaps over 1.2 eV, it missed the refractive index measured below the gap by 3% on average."}, "notes": ["In a magnet one shift for all transitions is crude, and those within an ion's own shell, which colour many such crystals, are missing.", "The onsets share the error of HSE06's gap. In our tests on 44 magnetic insulators of 3d metals, HSE06 missed the measured gap, mostly an edge of absorption, by 0.7 eV on average, and was usually too wide.", "The remaining notes are on the crystal's structure and ground state.", "In our tests on five chlorides and bromides, the gap in r²SCAN with a U was up to 1.5 eV too narrow. We have tested no fluoride, whose gap may be several eV too narrow.", "r²SCAN+U can choose the wrong magnetic order, or give one to a crystal that really has none."], "structure": {"cell": {"a": 5.176, "c": 13.853}, "sites": [["Co", "3a", 0, 0, 0], ["Sn", "3b", 0, 0, 0.5], ["F", "18f", 0.0066, 0.373, 0.2489]], "relaxed_in": "r²SCAN+U (U = 2.3 eV on Co)", "starting_structure": "a calculated one from the Materials Project"}, "values": {"refractive_index_at_long_wavelengths": 1.5, "electronic_permittivity": 2.24, "refractive_index_at_589_nm": 1.51, "birefringence_at_long_wavelengths": 0.0, "birefringence_at_589_nm": 0.0, "abbe_number": 60, "onset_of_direct_absorption_at_1_per_μm_eV": 5.34, "onset_above_band_gap_eV": 1.16, "onset_of_direct_absorption_at_10_per_μm_eV": 6.55, "direct_absorption_at_589_nm_per_μm": 0, "efficiency_of_an_ideal_solar_cell_0.5_μm_thick_by_direct_absorption_percent": 0.0}, "ground_state": {"method": "r²SCAN+U", "program": "dft", "energy_above_hull_meV_per_atom": 0, "magnetic_order": "antiferromagnetic"}, "notes_on_the_results": {"notes": ["Every transition is moved up by 0.84 eV, which makes the least direct gap 4.20 eV, as in HSE06. That is also its band gap, to within 0.02 eV.", "The transition across r²SCAN+U's least direct gap is forbidden or nearly so: its Kane energy 2|p|²/m is under 0.01 eV. The first transition at that point whose mean Kane energy is 1 eV or more lies 2.68 eV higher.", "Direct absorption that is under 1 per μm, but can still matter in a thick piece, begins at the least direct gap of 4.20 eV.", "The polarisations' onsets lie close together: their spread, from where one reaches 1 per μm to where all do, is 0.02 eV.", "Up to 11 eV, the mean ε₂, smoothed, has peaks of 0.55 at 6.7 eV, 1.3 at 8.5 eV and 0.98 at 9.8 eV."]}, "run_times": {"this_property": ["HSE06 single point (16 atoms, 32 k-points, spin-polarised): 48 s on 16 vCPUs (AMD EPYC).", "r²SCAN+U single point with independent-particle optics, 2 runs (16 atoms, 196 k-points, spin-polarised): 10 s (1 k-point for the optics, 36 empty bands) and 5.2 min (57 empty bands) on 16 vCPUs (AMD EPYC).", "Together these used 99 vCPU-minutes."]}}